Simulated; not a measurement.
{"material": "amorphous SiO₂/largely crystalline HfO₂ with an oxide layer of 75% Tb and 25% Ti", "family": "dipole layers between amorphous silica and largely crystalline hafnia", "design": {"dopant": "Ti", "codopant": "Tb", "share": 75}, "added_cations_1e14_per_cm2": {"Tb": 5.44, "Ti": 1.81}, "method": "Learned potentials made this structure. NEP89 quenched the two films, and PET-MAD relaxed them, and then, with every mass set to 25 u, melted the middle of the stack at 5000 K, held it at 3200 K for 4.5 ps, cooled it to 1400 K in 9 ps and then to 100 K, and relaxed it. r²SCAN in our DFT code at 500 eV (PAW, Γ point, dipole correction) then relaxed it for up to 12 steps, towards 0.12 eV/Å. Atoms tagged 0 stayed where the potentials put them, and those tagged 2 moved as one body. The undoped stacks' and crystalline oxides' values were calculated beforehand in our DFT code, with the same PAW files. A threshold shift is the vacuum step of a blank, which is the same stack with a layer of HfO₂, less this stack's. The learned potential is poor for open 4f shells, so it melted Y in place of Tb, and only the DFT relaxation tells the two apart. There Tb is trivalent, with its 4f electrons held in the core, so their levels are left out of the gap.", "check_against_measurements": "This method missed its check: for six elements, differences between mean shifts were 0.32 V off, where 0.25 was allowed and predicting no change gives 0.44. That supports a large change's direction, and not its size. The other quantities are unchecked. No measured shift was compared for Tb. Measured with Ti alone, in other stacks: about +0.25 V for 1 nm of its oxide (Maeng et al., Applied Physics Letters 96, 082905, 2010).", "limits": "There is no silicon channel, gate metal or fixed charge, and the layer was put at the interface by hand. The potentials have no explicit long-range electrostatics. PET-MAD's energies favour large dipoles more than r²SCAN's do, so it probably exaggerates differences between layers. The slab's free faces can set its gap. The melt's height is fixed by an assumed volume for each oxide, which the added thickness mostly repeats.", "note": "This is one small glass. Its step scatters from glass to glass by 0.6 to 1.2 V, depending on the layer, so only the mean of many is a prediction. A state's shares are as our DFT code divides it among the atoms, and another division would give other shares.", "caution": "Some of these results are doubtful; see the notes after them.", "zero_of_the_shifts": "The blank only adds HfO₂ to HfO₂, which should shift nothing, yet its vacuum step lies 0.26 ± 0.05 V from that of the stack with no layer, for an unknown cause. So the zero of these shifts is unsure by about that much, and those from the blank were mostly more negative than the measured ones. This layer's mean shift is negative from the blank and positive from the stack with no layer, so the calculation doesn't show which way it moves a threshold.", "threshold_shift_of_all_cells_V": {"mean": -0.257, "standard_error": 0.068, "cells": 128, "mean_from_the_stack_with_no_layer": 0.008}, "r2SCAN": {"vacuum_step_hafnia_less_silica_eV": -0.111, "slab_gap_eV": 3.337, "highest_filled_state_shares": {"Si": 0.0, "O": 0.93, "Hf": 0.04, "Tb": 0.0, "Ti": 0.02}, "lowest_empty_state_shares": {"Si": 0.0, "O": 0.2, "Hf": 0.02, "Tb": 0.02, "Ti": 0.76}, "threshold_shift_V": -1.742, "largest_force_left_eV_per_angstrom": 0.118, "dopants": {"Tb": {"effective_coordination_number": 5.16, "oxygen_bond_angstrom": 2.28, "share_of_its_oxygens_on_Si": 0.38, "share_of_its_oxygens_on_Hf": 0.42}, "Ti": {"effective_coordination_number": 4.14, "oxygen_bond_angstrom": 1.88, "share_of_its_oxygens_on_Si": 0.22, "share_of_its_oxygens_on_Hf": 0.56}}, "Si_O_Si_bridges": 43, "oxygens_on_one_Si": 10, "O_O_bonds": 0}, "structure_from_the_learned_potentials": {"cell_angstrom": [10.5, 10.5, 29.0], "elements": "Si Si Si O O O O O Si O O O O O O O O O Si O Si O O O Si O O O O O Si O Si O O Si Si O Si Si Si O O O Si O O O Si O O Si O Si Si O O O O O O O O Si O O O Si Si O Si Si Hf O O Hf Hf O Hf O O O O O O Hf O Hf O Hf Hf O O Hf Hf O O O O Hf O O Hf O O O O Hf Hf Hf O Hf O O O O O Hf O O O O O Hf O Hf Hf O Hf O O O Hf O Hf O O O O O Hf O O O O O O Tb O Tb O O Tb Tb O Ti O O Tb Tb O O O Ti O", "tags": "101000110010010110110100101010110101100011110110011011010001100101011000122122212221121222221212122211121121112211112121112121221111222221211121111111111111111111111", "positions_angstrom": [[6.214, 9.329, 10.658], [5.356, 6.507, 5.88], [5.55, 1.564, 9.185], [4.18, 5.397, 5.719], [1.628, 4.806, 5.647], [1.114, 8.47, 7.814], [4.842, 2.336, 10.409], [3.935, 3.906, 12.33], [8.049, 5.33, 6.091], [6.78, 2.412, 8.544], [4.569, 1.433, 12.91], [6.089, 2.103, 6.028], [2.906, 4.525, 7.943], [5.426, 9.546, 12.094], [0.042, 10.028, 6.015], [5.416, 5.145, 15.274], [9.222, 1.995, 10.062], [6.75, 5.894, 5.286], [3.216, 5.528, 9.204], [7.742, 9.26, 11.144], [1.043, 8.726, 6.221], [5.56, 8.132, 9.77], [2.514, 9.02, 5.662], [9.442, 9.755, 8.348], [0.299, 1.922, 9.472], [4.476, 9.098, 7.566], [2.94, 10.093, 11.816], [7.927, 3.803, 6.6], [0.463, 10.1, 12.578], [8.487, 1.21, 6.797], [9.453, 3.657, 10.378], [4.311, 3.662, 17.716], [0.017, 8.71, 8.971], [9.018, 3.787, 11.921], [3.513, 2.834, 6.006], [4.21, 10.327, 12.813], [7.983, 2.12, 15.378], [0.571, 7.324, 5.561], [4.574, 1.642, 6.379], [4.758, 7.742, 8.4], [4.973, 2.72, 11.966], [1.237, 1.095, 10.49], [6.083, 0.174, 9.765], [10.249, 5.216, 15.433], [0.358, 5.767, 6.0], [0.511, 3.502, 9.823], [0.871, 9.085, 10.283], [5.62, 6.753, 7.462], [9.351, 6.058, 8.526], [2.32, 5.472, 10.6], [8.842, 4.881, 9.537], [4.083, 9.208, 5.985], [4.597, 5.294, 10.122], [7.728, 4.088, 12.895], [9.804, 0.37, 7.219], [9.689, 7.381, 9.361], [4.896, 7.964, 5.26], [0.142, 5.61, 7.621], [4.504, 1.344, 7.984], [9.279, 9.001, 13.895], [3.928, 6.486, 12.664], [0.369, 1.413, 7.924], [4.37, 0.25, 5.561], [3.708, 5.372, 11.559], [9.456, 5.36, 5.265], [7.508, 5.597, 13.284], [3.315, 7.041, 8.566], [1.449, 10.204, 11.272], [0.407, 9.085, 13.989], [8.207, 6.273, 7.412], [3.06, 4.377, 6.32], [7.349, 2.369, 7.008], [2.748, 7.672, 18.34], [9.808, 5.209, 23.683], [6.311, 8.016, 23.739], [8.024, 10.164, 19.634], [1.062, 9.167, 23.308], [9.81, 10.459, 23.684], [8.059, 3.917, 23.312], [7.981, 0.713, 14.538], [1.06, 7.697, 21.917], [1.058, 5.173, 21.725], [2.809, 5.21, 23.679], [8.107, 3.4, 14.35], [1.01, 1.076, 18.194], [2.81, 1.334, 22.209], [1.043, 8.865, 18.095], [8.062, 9.166, 23.312], [6.307, 2.767, 23.74], [6.309, 1.33, 22.214], [1.059, 3.917, 23.307], [8.057, 2.446, 21.926], [0.998, 3.541, 17.637], [2.811, 6.584, 22.209], [8.029, 4.955, 19.564], [4.568, 10.423, 21.726], [6.453, 1.115, 20.09], [2.811, 8.02, 23.734], [4.565, 5.174, 21.727], [4.56, 3.917, 23.31], [2.722, 3.792, 19.696], [2.735, 6.318, 20.028], [1.026, 10.165, 19.661], [8.06, 7.696, 21.923], [2.528, 5.491, 15.394], [9.907, 7.715, 16.235], [8.059, 5.17, 21.729], [2.864, 10.022, 16.005], [9.847, 7.626, 18.33], [2.807, 2.213, 18.343], [4.562, 7.698, 21.921], [9.808, 1.331, 22.212], [2.832, 9.015, 19.906], [4.407, 6.436, 18.056], [6.206, 9.112, 19.642], [6.333, 6.275, 20.018], [8.059, 10.421, 21.73], [6.377, 2.312, 18.307], [6.309, 5.207, 23.686], [9.751, 1.062, 20.077], [9.473, 2.283, 16.144], [3.948, 9.72, 14.304], [1.058, 10.423, 21.725], [9.75, 2.268, 18.401], [9.813, 8.019, 23.735], [4.515, 10.205, 19.628], [4.564, 9.167, 23.31], [1.058, 2.446, 21.918], [1.052, 4.97, 19.539], [9.783, 9.032, 19.884], [6.174, 3.826, 19.645], [9.822, 6.305, 19.989], [6.311, 6.581, 22.213], [4.56, 2.448, 21.92], [9.809, 6.582, 22.211], [6.31, 10.457, 23.688], [2.811, 10.46, 23.678], [8.074, 0.97, 18.069], [2.808, 2.77, 23.733], [4.04, 9.275, 17.676], [4.476, 4.98, 19.487], [2.77, 1.057, 20.071], [9.81, 2.769, 23.737], [8.18, 8.851, 17.972], [8.113, 6.192, 17.927], [3.094, 1.461, 16.37], [1.059, 10.026, 15.118], [8.263, 9.209, 15.836], [6.608, 2.304, 16.202], [3.853, 3.613, 15.544], [4.64, 1.24, 18.372], [8.103, 3.532, 18.101], [4.251, 6.888, 14.767], [6.305, 7.55, 18.148], [1.693, 3.059, 14.785], [1.062, 6.642, 15.62], [2.6, 7.882, 16.165], [6.676, 7.698, 15.782], [7.584, 5.662, 15.479], [8.664, 0.031, 12.498], [6.509, 3.156, 12.292], [9.916, 3.776, 19.772], [1.065, 7.613, 13.982], [0.439, 3.56, 15.804], [1.079, 6.311, 17.924]]}, "structure_after_r2SCAN": {"cell_angstrom": [10.5, 10.5, 29.0], "elements": "Si Si Si O O O O O Si O O O O O O O O O Si O Si O O O Si O O O O O Si O Si O O Si Si O Si Si Si O O O Si O O O Si O O Si O Si Si O O O O O O O O Si O O O Si Si O Si Si Hf O O Hf Hf O Hf O O O O O O Hf O Hf O Hf Hf O O Hf Hf O O O O Hf O O Hf O O O O Hf Hf Hf O Hf O O O O O Hf O O O O O Hf O Hf Hf O Hf O O O Hf O Hf O O O O O Hf O O O O O O Tb O Tb O O Tb Tb O Ti O O Tb Tb O O O Ti O", "tags": "101000110010010110110100101010110101100011110110011011010001100101011000122122212221121222221212122211121121112211112121112121221111222221211121111111111111111111111", "positions_angstrom": [[6.221, 9.361, 10.635], [5.356, 6.507, 5.88], [5.499, 1.637, 9.19], [4.18, 5.397, 5.719], [1.628, 4.806, 5.647], [1.114, 8.47, 7.814], [4.675, 2.498, 10.268], [3.915, 3.984, 12.338], [8.049, 5.33, 6.091], [6.78, 2.412, 8.544], [4.577, 1.484, 12.724], [6.089, 2.103, 6.028], [2.906, 4.525, 7.943], [5.487, 9.526, 12.105], [0.042, 10.028, 6.015], [5.224, 5.218, 15.001], [9.336, 1.959, 10.122], [6.75, 5.894, 5.286], [3.211, 5.531, 9.194], [7.783, 9.38, 10.927], [1.043, 8.726, 6.221], [5.557, 8.175, 9.745], [2.514, 9.02, 5.662], [9.442, 9.755, 8.348], [0.395, 1.954, 9.445], [4.476, 9.098, 7.566], [3.013, 10.086, 11.656], [7.927, 3.803, 6.6], [0.449, 10.318, 12.373], [8.487, 1.21, 6.797], [9.497, 3.667, 10.363], [3.959, 3.78, 17.284], [0.017, 8.71, 8.971], [9.005, 3.794, 11.879], [3.513, 2.834, 6.006], [4.239, 10.37, 12.687], [7.608, 2.237, 15.004], [0.571, 7.324, 5.561], [4.574, 1.642, 6.379], [4.758, 7.742, 8.4], [4.921, 2.808, 11.825], [1.448, 1.153, 10.331], [5.949, 0.283, 9.885], [9.949, 5.316, 15.026], [0.358, 5.767, 6.0], [0.534, 3.542, 9.77], [0.907, 9.122, 10.228], [5.62, 6.753, 7.462], [9.351, 6.058, 8.526], [2.29, 5.46, 10.558], [8.843, 4.852, 9.502], [4.083, 9.208, 5.985], [4.587, 5.332, 10.115], [7.601, 4.249, 12.644], [9.804, 0.37, 7.219], [9.703, 7.372, 9.361], [4.896, 7.964, 5.26], [0.142, 5.61, 7.621], [4.504, 1.344, 7.984], [9.081, 9.289, 13.496], [3.841, 6.622, 12.545], [0.369, 1.413, 7.924], [4.37, 0.25, 5.561], [3.67, 5.443, 11.529], [9.456, 5.36, 5.265], [7.388, 5.774, 12.905], [3.315, 7.041, 8.566], [1.52, 10.269, 11.157], [0.179, 9.235, 13.702], [8.207, 6.273, 7.412], [3.06, 4.377, 6.32], [7.349, 2.369, 7.008], [2.335, 7.803, 17.925], [9.376, 5.362, 23.2], [5.88, 8.169, 23.256], [7.612, 10.335, 19.162], [0.63, 9.32, 22.825], [9.378, 10.612, 23.202], [7.627, 4.07, 22.83], [7.653, 0.932, 14.03], [0.628, 7.851, 21.434], [0.627, 5.326, 21.242], [2.377, 5.363, 23.196], [7.77, 3.631, 14.151], [0.603, 1.232, 17.723], [2.378, 1.487, 21.726], [0.647, 9.005, 17.633], [7.63, 9.32, 22.829], [5.875, 2.92, 23.257], [5.877, 1.484, 21.731], [0.628, 4.071, 22.824], [7.626, 2.599, 21.443], [0.615, 3.688, 17.174], [2.379, 6.737, 21.726], [7.611, 5.111, 19.084], [4.137, 10.576, 21.244], [6.007, 1.281, 19.608], [2.379, 8.173, 23.252], [4.134, 5.327, 21.244], [4.129, 4.07, 22.827], [2.308, 3.958, 19.22], [2.309, 6.465, 19.549], [0.606, 10.32, 19.186], [7.629, 7.85, 21.44], [2.244, 5.599, 15.012], [9.388, 7.81, 15.747], [7.627, 5.323, 21.246], [2.6, 10.174, 15.71], [9.416, 7.798, 17.832], [2.393, 2.383, 17.884], [4.131, 7.851, 21.438], [9.376, 1.484, 21.729], [2.42, 9.184, 19.443], [3.985, 6.557, 17.546], [5.82, 9.276, 19.244], [5.892, 6.425, 19.535], [7.628, 10.574, 21.247], [5.935, 2.476, 17.841], [5.878, 5.361, 23.203], [9.338, 1.219, 19.598], [9.115, 2.324, 15.736], [3.845, 9.836, 14.158], [0.627, 10.576, 21.242], [9.33, 2.42, 17.93], [9.381, 8.172, 23.252], [4.123, 10.366, 19.184], [4.132, 9.32, 22.827], [0.626, 2.599, 21.435], [0.622, 5.121, 19.06], [9.355, 9.191, 19.389], [5.78, 3.982, 19.186], [9.419, 6.468, 19.497], [5.88, 6.734, 21.73], [4.129, 2.601, 21.437], [9.378, 6.735, 21.728], [5.879, 10.61, 23.205], [2.38, 10.613, 23.195], [7.651, 1.175, 17.633], [2.376, 2.923, 23.25], [3.761, 9.337, 17.286], [4.078, 5.124, 19.01], [2.357, 1.22, 19.59], [9.379, 2.922, 23.254], [7.756, 9.062, 17.47], [7.707, 6.395, 17.496], [2.72, 1.638, 15.908], [0.801, 10.136, 14.867], [7.807, 9.334, 15.301], [6.18, 2.314, 15.743], [3.568, 3.714, 15.057], [4.219, 1.355, 17.88], [7.676, 3.736, 17.558], [4.102, 7.046, 14.663], [5.868, 7.751, 17.718], [1.33, 3.206, 14.28], [0.809, 6.708, 15.226], [2.25, 8.006, 15.79], [6.236, 7.817, 15.349], [7.397, 5.821, 15.187], [8.636, 0.391, 12.103], [6.476, 3.253, 11.96], [9.48, 3.938, 19.281], [0.769, 7.744, 13.624], [0.083, 3.632, 15.342], [0.668, 6.456, 17.423]]}, "notes_on_the_results": {"known_limit": "Where our DFT code holds a lanthanide's 4f shell in the core, it uses pslibrary's PAW files with an added f projector. That projector was set by agreement with VASP, so a repeat in VASP isn't wholly independent. "}, "run_times": ["melt and quench of 2 cells with the learned potential PET-MAD, 64 runs (165 atoms): 2,053 to 5,616 s each on 4 vCPUs (AMD EPYC, Intel Xeon).", "r²SCAN relaxation in our DFT code, 128 runs (165 atoms): 130 to 933 s each on 16 vCPUs (AMD EPYC, Intel Xeon).", "HSE06 single point in our DFT code, 4 runs (165 atoms): 661 to 766 s each on 16 vCPUs (AMD EPYC)."]}